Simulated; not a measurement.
{"formula": "Pb2InNpBr8", "space_group": "P2/m", "property": "relaxed structure and formation energy", "method": {"name": "r²SCAN+U (U = 1 eV on Np)", "program": "dft", "known_error": "On 18 oxides and halides of Np and Pu in our tests, each left out of the fit of its elements' energies, it missed measured formation enthalpies by 0.04 eV per atom on average, but, partly against estimated enthalpies, it put some halides 0.05 to 0.27 too low."}, "notes": ["A learned potential took the relaxation's first steps, and DFT finished it. No distortion of lower symmetry was looked for, except any that an order of spins or orbitals brings, so the crystal may be unstable against one.", "The values with spin–orbit coupling rest on a further run, with no atom moved and the spins started along c. All the others leave it out. Without spin–orbit coupling, the formation energy of a compound of Pb or Bi is probably too low.", "The hull is built from a list of measured and predicted phases of these elements, in the same method. Most of those were relaxed by a learned potential and then loosely by DFT, which in a few left the potential's cell as it was.", "The energies of the metals with a U, and of O₂, F₂ and Cl₂, each have a shift that is fitted to measured formation enthalpies.", "In our tests on halides, partly against estimated enthalpies, the method favoured trivalent Np too much, by up to 0.25 eV per atom, which bears on the energy above the hull.", "A label such as Br1 counts that element's sites, in the structure's order.", "Our list of phases has no other structure of this formula, so none was compared.", "The moments on neptunium are the spins alone, without the orbital moment, which opposes the spin and is usually as large or larger. The real moments on neptunium, and their order, may be quite different, or they may vanish.", "Neptunium has no stable isotope, so this crystal is radioactive.", "The formation energy isn't corrected for spin–orbit coupling.", "In our tests on NpO₂ and PuO₂, the gap in r²SCAN+U was 0.9 to 1.4 eV too narrow (against the measured gaps in McCleskey et al., J. Appl. Phys. 113, 013515, 2013).", "With spin–orbit coupling a gap in r²SCAN+U is usually too narrow, so it needn't be nearer the real one than the gap without.", "r²SCAN+U can choose the wrong magnetic order, or give one to a crystal that really has none."], "caution": "Some of these results are doubtful; see the notes after them.", "structure": {"cell": {"a": 6.947, "b": 9.2, "c": 7.166, "beta": 90.71}, "sites": [["Pb", "2i", 0, 0.2454, 0], ["In", "1g", 0.5, 0, 0.5], ["Np", "1h", 0.5, 0.5, 0.5], ["Br", "2m", 0.2353, 0, 0.8656], ["Br", "2n", 0.2575, 0.5, 0.8333], ["Br", "4o", 0.25, 0.2746, 0.3503]], "relaxed_in": "r²SCAN+U (U = 1 eV on Np)", "before_relaxation": {"source": "a calculated one from the Alexandria database", "space_group": "P2/m", "cell": {"a": 6.988, "b": 9.257, "c": 7.242, "beta": 90.72}, "sites": [["Pb", "2i", 0, 0.2464, 0], ["In", "1g", 0.5, 0, 0.5], ["Np", "1h", 0.5, 0.5, 0.5], ["Br", "2m", 0.23, 0, 0.8601], ["Br", "2n", 0.2527, 0.5, 0.8231], ["Br", "4o", 0.259, 0.2768, 0.3443]]}}, "values": {"formation_energy_eV_per_atom": -1.279, "energy_above_hull_meV_per_atom": 46, "band_gap_eV": 2.3, "gap_is_direct": false, "least_direct_gap_eV": 2.54, "density_g_per_cm3": 5.1, "volume_Å3_per_atom": 38.16, "magnetic_order": "ferromagnetic", "kind_of_order_is_decided_in_this_method": false, "net_moment_μB_per_formula_unit": 4.0, "band_gap_with_spin_orbit_eV": 1.72, "dimensions_of_bonding": 3, "is_polar": false, "nearest_neighbours_Å": {"Np–Br": 2.9, "Pb–Br": 2.96, "In–Br": 3.22}, "neighbours": {"Pb": "6 Br (2 at 2.96, 2 at 3.05 and 2 at 3.19 Å) [PbBr₆ octahedron, angles 80 to 97°]", "In": "6 Br (2 at 3.22 and 4 at 3.24 Å) [InBr₆ octahedron, angles 78 to 102°]", "Np": "6 Br (4 at 2.90 and 2 at 2.94 Å) [NpBr₆ octahedron]", "Br1": "2 Pb at 2.96 Å and 1 In at 3.22 Å", "Br2": "1 Np at 2.94 Å and 2 Pb at 3.19 Å", "Br3": "1 Np at 2.90 Å, 1 Pb at 3.05 Å and 1 In at 3.24 Å"}, "lowest_mixture_of_other_formulas": [{"formula": "Pb2InBr5", "space_group": "P2_1/c", "share_of_atoms": 0.667, "formation_energy_eV_per_atom": -0.999, "structure_is_by_analogy": true}, {"formula": "NpBr3", "space_group": "P6_3/m", "share_of_atoms": 0.333, "formation_energy_eV_per_atom": -1.975, "structure_is_from": "the Materials Project"}], "energy_above_that_mixture_meV_per_atom": 46}, "notes_on_the_results": {"notes": ["The lowest orders that were compared lie within 1 meV per magnetic atom of each other, so in this method the crystal would order only below about 10 K, if at all, unless other pairs of spins couple more strongly.", "Through its 6 Br, Pb shares edges with 2 Pb, and corners with 4 In and 4 Np. Through its 6 Br, In shares edges with 2 Np, and corners with 8 Pb. Through its 6 Br, Np shares edges with 2 In, and corners with 8 Pb.", "The formation energy is relative to fcc Pb, tetragonal In, Np's fitted energy and solid Br₂.", "The magnetic order is undecided, since the lowest states are too close to rank with confidence.", "The gap depends on the order: in r²SCAN+U and on the same k-points, another state, with opposed spins and no net moment, has a gap that is 0.07 eV wider.", "Occupations of the f shells' natural orbitals, out of 1 for each spin, with U = 1 eV on Np: Np, majority 1.00 × 3, 0.99, 0.04 × 2, 0.01 and minority 0.04, 0.03 × 2, 0.01 × 3, 0.00. These 5f orbitals are found without spin–orbit coupling, which would mix them, so the real states are combinations of them.", "The electrons with a U may settle in several states, and this is the lowest that a search found in this cell.", "The band gap is indirect, from the zone-boundary point k = (0, 0.5, 0) to a point near k = (0.14, 0, −0.1). Both edges of the gap belong to the majority spin. The least direct gap within one spin lies at the zone-boundary point k = (0, 0.5, 0). Here k is in the reciprocal axes of the conventional cell."]}, "run_times": {"relaxation_and_ground_state": ["The learned potential PET-OMat, first guess at the structure, which DFT may not use (12 atoms): 6 s on 4 vCPUs (AMD EPYC).", "r²SCAN+U single point, 7 runs (12 atoms, spin-polarised): from 26 s (12 k-points, light settings) to 6.0 min (24 k-points) on 4 vCPUs (Intel Xeon), summing to 10 min.", "r²SCAN+U single point, 7 runs (24 atoms, 12 k-points, spin-polarised, light settings): 19 to 43 s each on 16 vCPUs, summing to 3.1 min.", "r²SCAN+U search for the lowest filling of the orbitals, 2 runs (12 atoms, 8 k-points, spin-polarised, light settings): 44 s to 5.0 min each on 4 vCPUs (Intel Xeon).", "r²SCAN+U relaxation, 4 runs (spin-polarised): from 1.9 min (12 atoms, 96 k-points, 2 steps) to 6.9 min (24 atoms, 48 k-points, 2 steps) on 16 vCPUs, summing to 13 min.", "r²SCAN+U single point with band energies, 5 runs (12 atoms, spin-polarised): from 25 s (16 k-points, bands at 18 k-points) to 80 s (96 k-points, bands at 61 k-points) on 16 vCPUs, summing to 4.7 min.", "r²SCAN+U+SOC single point with band energies, 2 runs (12 atoms, 16 k-points): 2.4 min (bands at 18 k-points) and 10 min (with a search for the band edges over many further k-points) on 16 vCPUs (Intel Xeon).", "Together these used 10 vCPU-hours."]}}